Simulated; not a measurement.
{"formula": "SrVO(PO4)", "space_group": "C2/c", "property": "magnetic ground state among collinear orders", "method": {"name": "r²SCAN+U (U = 1 eV on V)", "program": "dft", "known_error": "On oxides and halides with a U in our tests, it told rightly whether a magnet has a net moment or is an antiferromagnet in 158 of 184, missed measured ordered moments by 0.3 μB on average, and gave an order to 10 of 11 that really have none. Its competing phases and elements may have used one too. Put on one zero, their energies agreed within 0.13 meV per atom in nine of ten, but about one magnetic run in fifty ended in another state."}, "notes": ["The moments are spins alone, and a site's is that within a sphere whose radius is about 0.4 of its atom's shortest bond.", "A label such as O1 counts that element's sites, in the structure's order.", "In our tests on oxides, the gap in r²SCAN with a U missed measured ones by 0.5 eV on average, and was about as often too wide as too narrow."], "caution": "Some of these results are doubtful; see the notes after them.", "structure": {"cell": {"a": 6.713, "b": 8.987, "c": 7.021, "beta": 112.97}, "sites": [["Sr", "4e", 0, 0.3315, 0.25], ["V", "4a", 0, 0, 0], ["P", "4e", 0, 0.6834, 0.25], ["O", "4e", 0, 0.0635, 0.25], ["O", "8f", 0.0988, 0.2186, 0.6275], ["O", "8f", 0.1723, 0.4187, 0.9063]], "relaxed_in": "r²SCAN+U (U = 1 eV on V)", "starting_structure": "a calculated one from the Alexandria database"}, "values": {"magnetic_order": "ferromagnetic", "kind_of_order_is_decided_in_this_method": false, "net_moment_μB_per_formula_unit": 2.0, "magnetisation_T": 0.24, "site_moments_μB": {"V": 1.49, "O1": -0.09}, "list_of_orders": [{"order": "spins opposed in none of the V–V pairs at 3.51 Å and all at 5.61 Å", "energy_meV_per_magnetic_atom": -0.3}, {"order": "spins opposed in none of the V–V pairs at 3.51 Å and half at 5.61 Å", "energy_meV_per_magnetic_atom": 0.0}, {"order": "parallel spins", "energy_meV_per_magnetic_atom": 0}, {"order": "spins opposed in half of the V–V pairs at 3.51 Å and all at 5.61 Å", "energy_meV_per_magnetic_atom": 52}, {"order": "spins opposed in all of the V–V pairs at 3.51 Å and none at 5.61 Å", "energy_meV_per_magnetic_atom": 114}]}, "ground_state": {"method": "r²SCAN+U", "program": "dft", "energy_above_hull_meV_per_atom": 31}, "notes_on_the_results": {"notes": ["By their coarse meshes of k-points, the list's energies can be several meV off.", "The magnetic order is undecided, since the lowest states are too close to rank with confidence. One of them has opposed spins and no net moment, and the values are for another. The pairs that O bridges at over 140° are V–O–V at 3.51 Å (144°).", "No state is clearly lower than this one, of those found from 11 collinear starts. The list's distances and energies, per V, are from rougher runs with fewer k-points, on the structure relaxed from parallel spins. With the full k-points, and relaxed only where that promised a gain, the best other state lies 0.3 meV per V lower. That is so slight that parallel spins are shown by convention. The list leaves out further states, from +52 up.", "The electrons with a U may settle in several states, and this is the lowest that a search found in this cell."]}}